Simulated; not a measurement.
{"formula": "MnRhPdCu", "space_group": "Pma2", "property": "relaxed structure and formation energy", "method": {"name": "r²SCAN", "program": "dft", "known_error": "On magnetic metals in our tests, it missed measured formation enthalpies by 0.08 eV per atom and volumes by 2% on average. Its competing phases and elements may have used any of our builds. Put on one zero, their energies agreed within 0.13 meV per atom in nine of ten, but about one magnetic run in fifty ended in another state."}, "notes": ["A learned potential took the relaxation's first steps, and DFT finished it. No distortion of lower symmetry was looked for, except any that an order of spins or orbitals brings, so the crystal may be unstable against one.", "The hull is built from a list of measured and predicted phases of these elements, in the same method. Most of those were relaxed by a learned potential and then loosely by DFT, which in a few left the potential's cell as it was.", "In our tests the cohesive energies of 22 transition metals missed by 0.4 eV per atom on average, and a compound carries its elements' errors in proportion.", "The states at the Fermi level are averaged over about 0.1 eV.", "Our list of phases has no other structure of this formula, so none was compared.", "r²SCAN can give a metal moments that are too large, or that the real one lacks, and can choose the wrong order."], "structure": {"cell": {"a": 4.281, "b": 4.302, "c": 5.92}, "sites": [["Mn", "2c", 0.25, 0.2323, 0], ["Rh", "2c", 0.25, 0.728, 0.2466], ["Pd", "2c", 0.25, 0.7316, 0.7343], ["Cu", "2c", 0.25, 0.2244, 0.4873]], "relaxed_in": "r²SCAN", "before_relaxation": {"source": "a calculated one from the Alexandria database", "space_group": "P4mm", "cell": {"a": 3.065, "c": 5.93}, "sites": [["Mn", "1a", 0, 0, 0], ["Rh", "1b", 0.5, 0.5, 0.2389], ["Pd", "1b", 0.5, 0.5, 0.736], ["Cu", "1a", 0, 0, 0.4851]]}}, "values": {"formation_energy_eV_per_atom": -0.247, "energy_above_hull_meV_per_atom": 49, "cohesive_energy_eV_per_atom": 4.41, "band_gap_eV": 0.0, "states_at_fermi_level_per_eV_per_atom": 0.71, "unenhanced_sommerfeld_coefficient_mJ_per_K2_per_mol_of_atoms": 1.68, "density_g_per_cm3": 9.99, "volume_Å3_per_atom": 13.63, "magnetic_order": "antiferromagnetic", "kind_of_order_is_decided_in_this_method": true, "net_moment_μB_per_formula_unit": 0.0, "dimensions_of_bonding": 3, "is_polar": true, "nearest_neighbours_Å": {"Rh–Cu": 2.57, "Mn–Rh": 2.58, "Pd–Cu": 2.58}, "neighbours": {"Mn": "4 Rh (1 at 2.58, 2 at 2.60 and 1 at 2.61 Å), 4 Pd (3 at 2.66 and 1 at 2.67 Å), 2 Cu at 2.89 and 3.04 Å and 2 Mn at 2.93 Å", "Rh": "4 Cu (1 at 2.57, 2 at 2.58 and 1 at 2.59 Å), 4 Mn (1 at 2.58, 2 at 2.60 and 1 at 2.61 Å), 2 Pd at 2.89 and 3.03 Å and 2 Rh at 2.90 Å", "Pd": "4 Cu (1 at 2.58, 2 at 2.60 and 1 at 2.63 Å), 4 Mn (3 at 2.66 and 1 at 2.67 Å), 2 Rh at 2.89 and 3.03 Å and 2 Pd at 2.92 Å", "Cu": "4 Rh (1 at 2.57, 2 at 2.58 and 1 at 2.59 Å), 4 Pd (1 at 2.58, 2 at 2.60 and 1 at 2.63 Å), 2 Cu at 2.88 Å and 2 Mn at 2.89 and 3.04 Å"}, "lowest_mixture_of_other_formulas": [{"formula": "Mn4RhPd3", "space_group": "P4/mmm", "share_of_atoms": 0.444, "formation_energy_eV_per_atom": -0.525, "structure_is_from": "our own calculations"}, {"formula": "PdCu3", "space_group": "P4/mmm", "share_of_atoms": 0.333, "formation_energy_eV_per_atom": -0.102, "structure_is_from": "the Materials Project"}, {"formula": "MnRh7", "space_group": "Fm-3m", "share_of_atoms": 0.222, "formation_energy_eV_per_atom": -0.129, "structure_is_by_analogy": true}], "energy_above_that_mixture_meV_per_atom": 49}, "notes_on_the_results": {"notes": ["The crystal's relaxation began in space group P4mm with 4 atoms in the primitive cell, and didn't keep that symmetry.", "The formation energy is relative to antiferromagnetic δ-Mn (lower in r²SCAN than its usual form), fcc Rh, fcc Pd (ferromagnetic in r²SCAN, unlike the real metal; the moments lower that metal by about 10 meV per Pd atom) and fcc Cu."]}, "run_times": {"relaxation_and_ground_state": ["The learned potential PET-OMat, first guess at the structure, which DFT may not use (4 atoms): 8 s on 4 vCPUs (Intel Xeon).", "r²SCAN single point, 10 runs (spin-polarised): from 13 s (4 atoms, 784 k-points, light settings) to 39 s (8 atoms, 400 k-points, light settings) on 4 vCPUs (Intel Xeon), summing to 4.0 min.", "r²SCAN single point, 4 runs (spin-polarised): from 13 s (8 atoms, 2,048 k-points) to 44 s (16 atoms, 1,024 k-points) on 16 vCPUs, summing to 96 s.", "r²SCAN relaxation (4 atoms, 648 k-points, spin-polarised, 5 steps): 28 s on 4 vCPUs (Intel Xeon).", "r²SCAN relaxation, 3 runs (spin-polarised): from 9 s (8 atoms, 400 k-points, 6 steps) to 57 s (4 atoms, 3,872 k-points, 5 steps) on 16 vCPUs, summing to 1.9 min.", "r²SCAN single point with band energies (16 atoms, 1,024 k-points, bands at 188 k-points, spin-polarised): 2.0 min on 16 vCPUs (Intel Xeon).", "Together these used 1.8 vCPU-hours."]}}